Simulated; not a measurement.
{"series": "Wet etching by HF, with 3 further water molecules: Si–SiH₃, with SiH₃ or OSiH₃ on the centre", "what_changes": "the number of OSiH₃ groups on the centre", "about": "These values are gathered from the members' own records, and the series may have further members that aren't given here. A pair of members is compared in the methods that have both. The methods disagree on it if two put it in opposite orders, each by more than any stated margin, and it's otherwise too close to tell if one is within that margin. Signs are counted likewise. A percentage is null where the mean size is within the margin. Agreement between methods doesn't show that they're right.", "quantities": [{"quantity": "the free-energy barrier at 25 °C, in kJ/mol, as the largest rise from the separate reactants, their complex or an intermediate", "methods_and_checks": ["Each cluster is a free molecule, whose name gives the bond that breaks after a dash, or as atoms 1 and 2 of its SMILES, and one step's rate isn't a film's etch rate. The functionals' values are def2-TZVPD single points by PySCF 2.15.1, in SMD water unless another continuum is named, on B3LYP-D4's structures, which a learned potential proposed, and with B3LYP-D4's vibrations. Any CCSD(T) is Psi4 1.11's DLPNO, with MP2's correction to the basis limit and ωB97M-V's solvation. The separate reactants are the cluster alone, and the etchant with its waters, each at 1 mol/L but for water, which is pure. Every method's barrier is along the path whose top is the lowest found by ωB97M-V, though it may start from a minimum beside that path, and every method's highest free energy is on that same path, which needn't be the lowest by the other methods. These calculations missed their check against measurements. ωB97M-V's barriers are 13 kJ/mol (17%) off on average for molecules in water, and order 49 of 53 clearly different pairs rightly, but its differences are about as far off as the measured ones are large. Against films' etch rates it's 27 kJ/mol (30%) off for Si, Ge and their compounds, and 44 (54%) too low for metals' oxides. It orders only 24 of 35 clear pairs of films rightly, and wrongly makes nitride faster than silica in dilute HF, and Ge slower than Si in H₂O₂."], "members": [{"member": "Si(SiH₃)₃–SiH₃", "note": "Associative.", "ωB97M-V": 142.1, "PBE0-D3(BJ)": 147.4, "r²SCAN-D4": 146.5, "LC-ωPBE-D3(BJ)": 156.8, "ωB97M-V in C-PCM": 158.4}, {"member": "Si(OSiH₃)(SiH₃)₂–SiH₃", "note": "Associative.", "ωB97M-V": 97.0, "PBE0-D3(BJ)": 102.9, "r²SCAN-D4": 96.5, "LC-ωPBE-D3(BJ)": 111.2, "ωB97M-V in C-PCM": 109.3}, {"member": "Si(OSiH₃)₂(SiH₃)–SiH₃", "note": "Associative.", "ωB97M-V": 76.1, "PBE0-D3(BJ)": 83.8, "r²SCAN-D4": 79.2, "LC-ωPBE-D3(BJ)": 91.1, "ωB97M-V in C-PCM": 94.5}, {"member": "Si(OSiH₃)₃–SiH₃", "note": "Associative.", "ωB97M-V": 99.8, "PBE0-D3(BJ)": 104.9, "r²SCAN-D4": 99.3, "LC-ωPBE-D3(BJ)": 115.4, "ωB97M-V in C-PCM": 116.4}], "agreement": {"margin": 4.0, "all methods": {"on_each_member's_sign": {"agree": 4, "disagree": 0}, "on_each_pair's_order": {"agree": 5, "disagree": 0, "too_close_to_tell": 1}}, "PBE0-D3(BJ) against ωB97M-V": {"on_each_member's_sign": {"agree": 4, "disagree": 0}, "on_each_pair's_order": {"agree": 5, "disagree": 0, "too_close_to_tell": 1}, "mean_difference": 6.0, "mean_absolute_difference_as_percent_of_the_mean_size": 5.8, "mean_absolute_difference_in_changes_between_members_as_percent_of_their_mean_size": 4.2}, "r²SCAN-D4 against ωB97M-V": {"on_each_member's_sign": {"agree": 4, "disagree": 0}, "on_each_pair's_order": {"agree": 5, "disagree": 0, "too_close_to_tell": 1}, "mean_difference": 1.63, "mean_absolute_difference_as_percent_of_the_mean_size": 2.0, "mean_absolute_difference_in_changes_between_members_as_percent_of_their_mean_size": 9.1}, "LC-ωPBE-D3(BJ) against ωB97M-V": {"on_each_member's_sign": {"agree": 4, "disagree": 0}, "on_each_pair's_order": {"agree": 5, "disagree": 0, "too_close_to_tell": 1}, "mean_difference": 14.9, "mean_absolute_difference_as_percent_of_the_mean_size": 14.3, "mean_absolute_difference_in_changes_between_members_as_percent_of_their_mean_size": 2.2}, "ωB97M-V in C-PCM against ωB97M-V": {"on_each_member's_sign": {"agree": 4, "disagree": 0}, "on_each_pair's_order": {"agree": 5, "disagree": 0, "too_close_to_tell": 1}, "mean_difference": 15.9, "mean_absolute_difference_as_percent_of_the_mean_size": 15.3, "mean_absolute_difference_in_changes_between_members_as_percent_of_their_mean_size": 9.3}}}, {"quantity": "the path's highest free energy above the separate reactants at 25 °C, in kJ/mol", "methods_and_checks": ["Each cluster is a free molecule, whose name gives the bond that breaks after a dash, or as atoms 1 and 2 of its SMILES, and one step's rate isn't a film's etch rate. The functionals' values are def2-TZVPD single points by PySCF 2.15.1, in SMD water unless another continuum is named, on B3LYP-D4's structures, which a learned potential proposed, and with B3LYP-D4's vibrations. Any CCSD(T) is Psi4 1.11's DLPNO, with MP2's correction to the basis limit and ωB97M-V's solvation. The separate reactants are the cluster alone, and the etchant with its waters, each at 1 mol/L but for water, which is pure. Every method's barrier is along the path whose top is the lowest found by ωB97M-V, though it may start from a minimum beside that path, and every method's highest free energy is on that same path, which needn't be the lowest by the other methods. These calculations missed their check against measurements. ωB97M-V's barriers are 13 kJ/mol (17%) off on average for molecules in water, and order 49 of 53 clearly different pairs rightly, but its differences are about as far off as the measured ones are large. Against films' etch rates it's 27 kJ/mol (30%) off for Si, Ge and their compounds, and 44 (54%) too low for metals' oxides. It orders only 24 of 35 clear pairs of films rightly, and wrongly makes nitride faster than silica in dilute HF, and Ge slower than Si in H₂O₂."], "members": [{"member": "Si(SiH₃)₃–SiH₃", "ωB97M-V": 142.1, "PBE0-D3(BJ)": 147.4, "r²SCAN-D4": 146.5, "LC-ωPBE-D3(BJ)": 156.8, "ωB97M-V in C-PCM": 158.4}, {"member": "Si(OSiH₃)(SiH₃)₂–SiH₃", "ωB97M-V": 97.0, "PBE0-D3(BJ)": 102.9, "r²SCAN-D4": 96.5, "LC-ωPBE-D3(BJ)": 111.2, "ωB97M-V in C-PCM": 109.3}, {"member": "Si(OSiH₃)₂(SiH₃)–SiH₃", "ωB97M-V": 76.1, "PBE0-D3(BJ)": 83.8, "r²SCAN-D4": 79.2, "LC-ωPBE-D3(BJ)": 91.1, "ωB97M-V in C-PCM": 94.5}, {"member": "Si(OSiH₃)₃–SiH₃", "ωB97M-V": 99.8, "PBE0-D3(BJ)": 104.9, "r²SCAN-D4": 99.3, "LC-ωPBE-D3(BJ)": 115.4, "ωB97M-V in C-PCM": 116.4}], "agreement": {"margin": 4.0, "all methods": {"on_each_member's_sign": {"agree": 4, "disagree": 0}, "on_each_pair's_order": {"agree": 5, "disagree": 0, "too_close_to_tell": 1}}, "PBE0-D3(BJ) against ωB97M-V": {"on_each_member's_sign": {"agree": 4, "disagree": 0}, "on_each_pair's_order": {"agree": 5, "disagree": 0, "too_close_to_tell": 1}, "mean_difference": 6.0, "mean_absolute_difference_as_percent_of_the_mean_size": 5.8, "mean_absolute_difference_in_changes_between_members_as_percent_of_their_mean_size": 4.2}, "r²SCAN-D4 against ωB97M-V": {"on_each_member's_sign": {"agree": 4, "disagree": 0}, "on_each_pair's_order": {"agree": 5, "disagree": 0, "too_close_to_tell": 1}, "mean_difference": 1.63, "mean_absolute_difference_as_percent_of_the_mean_size": 2.0, "mean_absolute_difference_in_changes_between_members_as_percent_of_their_mean_size": 9.1}, "LC-ωPBE-D3(BJ) against ωB97M-V": {"on_each_member's_sign": {"agree": 4, "disagree": 0}, "on_each_pair's_order": {"agree": 5, "disagree": 0, "too_close_to_tell": 1}, "mean_difference": 14.9, "mean_absolute_difference_as_percent_of_the_mean_size": 14.3, "mean_absolute_difference_in_changes_between_members_as_percent_of_their_mean_size": 2.2}, "ωB97M-V in C-PCM against ωB97M-V": {"on_each_member's_sign": {"agree": 4, "disagree": 0}, "on_each_pair's_order": {"agree": 5, "disagree": 0, "too_close_to_tell": 1}, "mean_difference": 15.9, "mean_absolute_difference_as_percent_of_the_mean_size": 15.3, "mean_absolute_difference_in_changes_between_members_as_percent_of_their_mean_size": 9.3}}}, {"quantity": "the free energy of the whole reaction with the neutral reagent, between separate molecules with no explicit water at 25 °C, in kJ/mol", "methods_and_checks": ["Each cluster is a free molecule, whose name gives the bond that breaks after a dash, or as atoms 1 and 2 of its SMILES, and one step's rate isn't a film's etch rate. The functionals' values are def2-TZVPD single points by PySCF 2.15.1, in SMD water unless another continuum is named, on B3LYP-D4's structures, which a learned potential proposed, and with B3LYP-D4's vibrations. Any CCSD(T) is Psi4 1.11's DLPNO, with MP2's correction to the basis limit and ωB97M-V's solvation. The separate reactants are the cluster alone, and the etchant with its waters, each at 1 mol/L but for water, which is pure.", "Against eight measured equilibria, ωB97M-V's net reactions are 28 kJ/mol (109%) too favourable for the four in which HF replaces a borate's OH, and 6 (47%) off on average for the rest.", "Against the NBS tables (Wagman et al., J. Phys. Chem. Ref. Data 11, Suppl. 2, 1982), ωB97M-V in SMD hydrates a lone HF 14 kJ/mol (43%) too weakly, and a water 4 kJ/mol (16%) too strongly, which by itself makes the side with HF too high."], "members": [{"member": "Si(SiH₃)₃–SiH₃", "ωB97M-V": -78.7, "PBE0-D3(BJ)": -54.5, "r²SCAN-D4": -71.6, "LC-ωPBE-D3(BJ)": -61.7, "CCSD(T)": -69.8, "ωB97M-V in C-PCM": -79.9}, {"member": "Si(OSiH₃)(SiH₃)₂–SiH₃", "ωB97M-V": -131.6, "PBE0-D3(BJ)": -106.4, "r²SCAN-D4": -124.8, "LC-ωPBE-D3(BJ)": -114.4, "CCSD(T)": -124.7, "ωB97M-V in C-PCM": -133.0}, {"member": "Si(OSiH₃)₂(SiH₃)–SiH₃", "ωB97M-V": -164.1, "PBE0-D3(BJ)": -139.7, "r²SCAN-D4": -159.4, "LC-ωPBE-D3(BJ)": -147.2, "CCSD(T)": -158.7, "ωB97M-V in C-PCM": -165.4}, {"member": "Si(OSiH₃)₃–SiH₃", "ωB97M-V": -157.4, "PBE0-D3(BJ)": -135.5, "r²SCAN-D4": -155.5, "LC-ωPBE-D3(BJ)": -140.6, "CCSD(T)": -154.7, "ωB97M-V in C-PCM": -160.0}], "agreement": {"margin": 4.0, "all methods": {"on_each_member's_sign": {"agree": 4, "disagree": 0}, "on_each_pair's_order": {"agree": 5, "disagree": 0, "too_close_to_tell": 1}}, "PBE0-D3(BJ) against ωB97M-V": {"on_each_member's_sign": {"agree": 4, "disagree": 0}, "on_each_pair's_order": {"agree": 6, "disagree": 0}, "mean_difference": 23.9, "mean_absolute_difference_as_percent_of_the_mean_size": 18.0, "mean_absolute_difference_in_changes_between_members_as_percent_of_their_mean_size": 3.6}, "r²SCAN-D4 against ωB97M-V": {"on_each_member's_sign": {"agree": 4, "disagree": 0}, "on_each_pair's_order": {"agree": 5, "disagree": 0, "too_close_to_tell": 1}, "mean_difference": 5.12, "mean_absolute_difference_as_percent_of_the_mean_size": 3.9, "mean_absolute_difference_in_changes_between_members_as_percent_of_their_mean_size": 6.3}, "LC-ωPBE-D3(BJ) against ωB97M-V": {"on_each_member's_sign": {"agree": 4, "disagree": 0}, "on_each_pair's_order": {"agree": 6, "disagree": 0}, "mean_difference": 17.0, "mean_absolute_difference_as_percent_of_the_mean_size": 12.8, "mean_absolute_difference_in_changes_between_members_as_percent_of_their_mean_size": 0.5}, "CCSD(T) against ωB97M-V": {"on_each_member's_sign": {"agree": 4, "disagree": 0}, "on_each_pair's_order": {"agree": 5, "disagree": 0, "too_close_to_tell": 1}, "mean_difference": 5.98, "mean_absolute_difference_as_percent_of_the_mean_size": 4.5, "mean_absolute_difference_in_changes_between_members_as_percent_of_their_mean_size": 7.1}, "ωB97M-V in C-PCM against ωB97M-V": {"on_each_member's_sign": {"agree": 4, "disagree": 0}, "on_each_pair's_order": {"agree": 6, "disagree": 0}, "mean_difference": -1.63, "mean_absolute_difference_as_percent_of_the_mean_size": 1.2, "mean_absolute_difference_in_changes_between_members_as_percent_of_their_mean_size": 1.5}}}]}